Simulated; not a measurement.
{"formula": "Cu2CdGeSe4", "space_group": "Pc", "property": "Seebeck coefficient against doping and temperature", "of": {"carriers": "holes"}, "method": {"name": "Boltzmann equation at a constant relaxation time, on r²SCAN's bands with spin–orbit coupling", "program": "The DFT code and BoltzTraP2 26.3.1", "known_error": "In our tests on 18 doped crystals with gaps under 1 eV in r²SCAN, it missed 76 measured coefficients by 24 μV/K in the median, and nine in ten by under 100."}, "notes": ["BoltzTraP2 interpolated the bands from 97 k-points that symmetry leaves distinct, and misses further points near the edges by about 2 meV.", "The undoped values hang on the gap, and the coefficient above all on the assumption that electrons and holes have the same relaxation time. At 300 K they hold only for a perfect crystal, since a real one's defects can outnumber so few carriers.", "Each mass is that of one parabolic band with as many holes and the same conductivity or Seebeck coefficient. Those are of the holes alone, and count the undoped crystal's own among them.", "The values without an axis are for grains of all orientations side by side. In so low a symmetry the axes are the conductivity's principal ones, which are found anew at each doping and temperature.", "While one sign of carrier conducts, the coefficient depends on how the relaxation time changes with energy, and not on its length. The second set of values has scattering in proportion to the density of states, which in doped crystals missed measurements by more, nearly always falling short, and sometimes had the wrong sign.", "Doping only moves the Fermi level in the static crystal's bands, which is crude at 10²¹ per cm³. Phonon drag and polarons are left out, and whether the crystal can be so doped or so heated isn't calculated.", "The remaining notes are on the crystal's structure and ground state.", "r²SCAN puts Cu's and Ag's filled d levels too high, so such a compound's gap is typically 0.6 to 1.1 eV too narrow, and can close."], "caution": "Some of these results are doubtful; see the notes after them.", "values": {"net_doping_per_cm3": [1e+18, 1e+19, 1e+20, 1e+21], "seebeck_coefficient_microvolt_per_K": {"300 K": [370, 284, 144, 57], "600 K": [-127, 203, 237, 100], "900 K": [-117, -43, 259, 134]}, "seebeck_coefficient_with_scattering_by_density_of_states_microvolt_per_K": {"300 K": [-311, 102, 61, 18], "600 K": [-134, -222, -41, 33], "900 K": [-85, -116, -196, 14]}, "seebeck_coefficient_by_axis_microvolt_per_K": {"best conducting": {"300 K": [371, 253, 126, 51], "600 K": [-113, 209, 218, 87], "900 K": [-127, -50, 241, 146]}, "second": {"300 K": [365, 317, 158, 66], "600 K": [-134, 194, 246, 115], "900 K": [-113, -37, 279, 122]}, "third": {"300 K": [375, 324, 158, 56], "600 K": [-136, 204, 255, 99], "900 K": [-110, -41, 262, 133]}}, "conductivity_over_relaxation_time_1e18_per_ohm_m_s": {"300 K": [0.036, 0.3, 2.5, 20], "600 K": [0.42, 0.35, 2.3, 19], "900 K": [1.3, 1.0, 2.1, 17]}, "conductivity_over_relaxation_time_by_axis_1e18_per_ohm_m_s": {"best conducting": {"300 K": [0.059, 0.49, 3.2, 22], "600 K": [0.48, 0.43, 2.8, 20], "900 K": [1.5, 1.2, 2.4, 17]}, "second": {"300 K": [0.026, 0.22, 2.1, 20], "600 K": [0.4, 0.31, 2.0, 19], "900 K": [1.3, 0.98, 2.0, 17]}, "third": {"300 K": [0.024, 0.2, 2.0, 19], "600 K": [0.38, 0.3, 2.0, 17], "900 K": [1.2, 0.97, 1.9, 15]}}, "undoped_seebeck_coefficient_microvolt_per_K": {"300 K": -249, "600 K": -147, "900 K": -122}, "undoped_seebeck_coefficient_with_scattering_by_density_of_states_microvolt_per_K": {"300 K": -242, "600 K": -116, "900 K": -81}, "undoped_seebeck_coefficient_by_axis_microvolt_per_K": {"best conducting": {"300 K": -220, "600 K": -137, "900 K": -132}, "second": {"300 K": -267, "600 K": -150, "900 K": -118}, "third": {"300 K": -269, "600 K": -154, "900 K": -114}}, "undoped_conductivity_over_relaxation_time_1e18_per_ohm_m_s": {"300 K": 0.042, "600 K": 0.51, "900 K": 1.4}, "undoped_conductivity_over_relaxation_time_by_axis_1e18_per_ohm_m_s": {"best conducting": {"300 K": 0.05, "600 K": 0.57, "900 K": 1.6}, "second": {"300 K": 0.04, "600 K": 0.48, "900 K": 1.3}, "third": {"300 K": 0.037, "600 K": 0.47, "900 K": 1.3}}, "undoped_carriers_of_each_sign_per_cm3": {"300 K": 8.5e+16, "600 K": 1.6e+18, "900 K": 6.7e+18}, "fermi_level_below_the_valence_band_top_eV": {"300 K": [-0.07, -0.01, 0.07, 0.25], "600 K": [-0.18, -0.1, 0.03, 0.23], "900 K": [-0.25, -0.2, -0.04, 0.2]}, "conductivity_mass_in_electron_masses": {"300 K": [0.87, 0.93, 1.1, 1.4], "600 K": [1.2, 1.2, 1.2, 1.5], "900 K": [1.4, 1.4, 1.4, 1.7]}, "seebeck_mass_in_electron_masses": {"300 K": [0.84, 0.9, 1.2, 1.9], "600 K": [1.3, 1.3, 1.5, 1.8], "900 K": [1.5, 1.6, 1.6, 1.7]}, "highest_power_factor_over_relaxation_time_1e10_W_per_m_K2_s": {"300 K": 6.6, "600 K": 19, "900 K": 30}, "doping_at_that_power_factor_per_cm3": {"300 K": 9e+20, "600 K": 7e+20, "900 K": 8e+20}, "seebeck_coefficient_at_that_power_factor_microvolt_per_K": {"300 K": 59, "600 K": 120, "900 K": 151}, "with_a_coefficient_of_at_least_100_microvolt_per_K": {"highest_power_factor_over_relaxation_time_1e10_W_per_m_K2_s": {"300 K": 5.8}, "doping_at_that_power_factor_per_cm3": {"300 K": 3e+20}, "seebeck_coefficient_at_that_power_factor_microvolt_per_K": {"300 K": 101}}, "gap_of_these_bands_eV": 0.16}, "structure": {"cell": {"a": 6.636, "b": 6.988, "c": 10.376, "beta": 129.68}, "sites": [["Cu", "2a", 0, 0.1574, 0], ["Cu", "2a", 0.2585, 0.324, 0.7512], ["Cd", "2a", 0.7529, 0.3286, 0.245], ["Ge", "2a", 0.5, 0.1695, 0.4981], ["Se", "2a", 0.1561, 0.3433, 0.2482], ["Se", "2a", 0.3455, 0.1467, 0.9813], ["Se", "2a", 0.6188, 0.314, 0.7494], ["Se", "2a", 0.8792, 0.1614, 0.5159]], "relaxed_in": "r²SCAN", "starting_structure": "a calculated one from the Materials Project"}, "ground_state": {"method": "r²SCAN", "program": "dft", "energy_above_hull_meV_per_atom": 15, "magnetic_order": "none"}, "notes_on_the_results": {"notes": ["The undoped crystal's own electrons and holes change the coefficient by 10 μV/K or more up to 10¹⁸ per cm³ at 300 K, up to 10¹⁹ at 600 K and up to 10²⁰ at 900 K, and the second set's often at heavier doping and lower temperature too. Those values, of which some even have their sign reversed, hang on the gap, and on giving electrons and holes the same relaxation time. r²SCAN usually makes a gap too narrow. HSE06 gives these bands a gap of 0.85 eV.", "The bands have a gap of 0.16 eV, against a gap of 0.20 eV without spin–orbit coupling.", "Within 0.3 eV of their top, the valence bands have maxima at Γ (one valley) and at Γ (one valley, 0.22 eV lower).", "The highest power factor is sought among the dopings of 10¹⁷ to 10²¹ per cm³ that give the coefficient the carriers' own sign, and leave the Fermi level within 0.5 eV of the gap. At 300 K its coefficient is under 100 μV/K in size, so the carriers' own conduction of heat would leave a poor thermoelectric.", "The remaining notes are on the crystal's structure and ground state.", "Another structure of this formula, one from the Materials Project in space group I-42m, lies 12 meV per atom below the crystal."]}, "run_times": {"this_property": ["r²SCAN+SOC single point with band energies, 4 runs (16 atoms, 54 k-points): from 46 s (bands at 12 k-points) to 3.8 min (bands at 39 k-points) on 16 vCPUs (Intel Xeon), summing to 7.4 min.", "BoltzTraP2, band interpolation and Boltzmann transport (16 atoms, 18 bands, 97 irreducible k-points): 16 s on 4 vCPUs (Intel Xeon).", "BoltzTraP2, band interpolation and search for valleys (16 atoms, 18 bands, 97 irreducible k-points): 9 s on 4 vCPUs (Intel Xeon).", "Together these used 2.0 vCPU-hours."]}}